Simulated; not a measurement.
{"formula": "NbC", "space_group": "Fm-3m", "property": "optical response and colour of a metal", "method": {"name": "r²SCAN", "program": "dft", "known_error": "In our tests on 21 metals, its reflectance near 633 nm missed the measured one by 4 percentage points in the median, but by 19 to 28 in copper, TiN and AuAl₂, and in an earlier test by 38 in VN."}, "notes": ["The spectrum is that of independent particles, without local fields or spin–orbit coupling. The free electrons' damping isn't calculated, but taken as 0.1 eV. The transitions between bands are smeared by 0.1 eV, and their lifetimes, which would smooth peaks and dips, are left out.", "A reflectance is a flat surface's at normal incidence, and the colour is that of its mirror reflection in daylight. They and ε are means over polarisations. The film is free-standing and has that mean ε, and the sunlight is AM1.5G. The sphere is far smaller than the wavelength, and a value for a range is a mean over photon energy. The dip is the lowest clear local minimum from 390 to 750 nm, and its place is only rough.", "The lowest plasmon is taken as the first energy at which ε₁ rises through zero with an ε₂ under 2, or under 5 if that zero is sharp. The strongest peak of energy loss can lie far higher. Over 8 eV ε₁ often grazes zero, so the plasmon can be many eV wide, and another zero could have counted. Its energy hasn't been tested against measurement."], "values": {"unscreened_plasma_energy_of_free_electrons_eV": 7.66, "lowest_plasmon_eV": 17.87, "interband_onset_eV": null, "reflectance_percent": {"450 nm": 33, "550 nm": 43, "633 nm": 47, "650 nm": 49}, "permittivity_at_633_nm": {"ε1": -1.9, "ε2": 9.8}, "dip_in_reflectance": {"wavelength_nm": 450, "reflectance_percent": 33}, "interband_ε2": {"0.5 eV": 19, "0.75 eV": 27, "1 eV": 9.7, "1.25 eV": 7.3, "1.5 eV": 8.2, "2 eV": 9.1, "3 eV": 8.7, "5 eV": 13}, "plasmonic_quality_−ε1/ε2_at_633_nm": 0.2, "colour_CIELAB": {"L*": 71, "a*": 1, "b*": 10, "C*": 10}, "sunlight_absorbed_by_an_opaque_piece_percent": 38, "daylight_through_a_10_nm_film_percent": 41, "absorption_of_a_small_sphere_in_water_um2_per_um3": {"400 to 700 nm": 19, "700 to 1350 nm": 6.5}, "mean_interband_ε2_from_800_to_2500_nm": 14}, "structure": {"cell": {"a": 4.482}, "sites": [["Nb", "4a", 0, 0, 0], ["C", "4b", 0.5, 0.5, 0.5]], "relaxed_in": "r²SCAN", "starting_structure": "a measured one from the Crystallography Open Database"}, "ground_state": {"method": "r²SCAN", "program": "dft", "energy_above_hull_meV_per_atom": 5, "magnetic_order": "none"}, "notes_on_the_results": {"notes": ["The mean ε₁ first rises through zero at 2.15 eV, but with an ε₂ of 10 that is too damped to count as a plasmon. The lowest zero that is sharp, or has little loss, is the plasmon at 17.87 eV.", "Up to 8 eV, the mean ε₂ of the transitions between bands has local peaks of 27 at 0.7 eV and 19 at 3.7 eV. It is already over 1 at 0.3 eV, the lowest energy that is looked at, so no onset is given. A clear window, in which it stays under 1 just above the plasmon, is looked for only where the plasmon lies under 5 eV.", "Between 0.5 and 5 eV, a small sphere of it in water absorbs with its most prominent peak at 2.36 eV, where its cross-section for each volume is 23 μm² per μm³ and ε is 0.62 + 9.2i. By 5 eV that cross-section has risen further, to 39. The sphere's plasmon needs ε₁ near −3.5 and a small ε₂."]}, "run_times": {"this_property": ["r²SCAN single point with independent-particle optics (2 atoms, 14×14×14 k-mesh, 14 empty bands): 8 s on 4 vCPUs (Intel Xeon)."]}}